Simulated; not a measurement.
{"formula": "K2Te3", "space_group": "Pnma", "property": "point defect", "of": {"defect": "F on Te's site", "site": ["Te", "4c", 0.2392, 0.25, 0.7915]}, "method": {"name": "HSE06 supercell at one k-point, with the atoms held where r²SCAN+rVV10 left them after a search in PBEsol, and corrected for its size", "program": "VASP 6.6.1, with our DFT code for the band gap and the permittivities, and pydefect 0.10.1 for the correction", "known_error": "Twenty donors' levels were 0.13 eV from measured ones on average, but the eight deeper than 0.1 eV were 0.3 off and the worst 1.2; it binds localised holes less deeply than our study in r²SCAN, by up to 2 eV in the widest gaps."}, "notes": ["Charges from +1 to −3 were calculated, in a supercell of 60 atoms whose images lie 10.1 Å apart. There, at one mean-value k-point, away from Γ, VASP relaxed 21 defect structures with PBEsol, and then, with r²SCAN+rVV10, the best at each charge that the defect held. A relaxation stops, often at its first step in the second functional, once it is predicted to gain under 4 meV more in the first or 8 meV in the second, and that gain is counted. One that runs out of steps may have up to 50 meV left. The size correction (after Kumagai and Oba) uses a static permittivity of 5 to 20 by axis. Of three sites it is on the one that is lowest at a charge of +1, by 0.00 and 0.55 eV in PBEsol. Its other charges were started only there, and on another site its levels may differ.", "Only the nearest neighbours are listed, so longer bonds may be left out.", "The remaining notes are on the crystal's structure and ground state.", "Without spin–orbit coupling, a narrow gap in r²SCAN+rVV10 of a compound of Sb, Te, Hg or Tl can be too wide as well as too narrow."], "caution": "Some of these results are doubtful; see the notes after them.", "values": {"host_band_gap_eV": 1.26, "stable_charges": [1, 0, -1], "transition_levels": [{"charges": "+1/0", "above_valence_band_eV": 0.46, "below_conduction_band_eV": 0.81}, {"charges": "0/-1", "above_valence_band_eV": 0.56, "below_conduction_band_eV": 0.71}]}, "structure": {"cell": {"a": 15.983, "b": 10.077, "c": 4.569}, "sites": [["K", "8d", 0.1232, 0.0296, 0.2199], ["Te", "4c", 0.0169, 0.25, 0.696], ["Te", "4c", 0.2392, 0.25, 0.7915], ["Te", "4c", 0.3767, 0.25, 0.1882]], "relaxed_in": "r²SCAN+rVV10", "starting_structure": "a measured one from the Crystallography Open Database"}, "ground_state": {"method": "r²SCAN+rVV10", "program": "our DFT code", "energy_above_hull_meV_per_atom": 0, "magnetic_order": "none"}, "notes_on_the_results": {"notes": ["VASP then ran HSE06 on six of the defect's structures and on the perfect cell, with the atoms held. Those are the states that were stable in r²SCAN or might become so, and the hybrid hasn't tested any other charge. The valence-band top is the perfect cell's highest level, moved by r²SCAN's step from its k-point to the true top, and the gap of 1.3 eV is HSE06's by our DFT code. These values leave out spin–orbit coupling, which narrows the ground state's gap by 0.02 eV.", "As the Fermi level rises through the gap, the defect's charge goes from +1 to 0, then −1. (+1/0) lies 0.46 eV above the valence-band top and 0.81 eV below the conduction-band bottom. (0/−1) lies 0.56 eV above the valence-band top and 0.71 eV below the conduction-band bottom.", "Counting from the valence-band top, the study from r²SCAN+rVV10's energies, in the same gap, has (+1/0) unsettled at 0.29 eV; (0/−1) at 0.57 eV. That study's energy at a charge of 0 isn't plain r²SCAN's, whose self-interaction tends to spread a carrier. The trapped hole's energy is taken from its orbital, as calculated in the same structure without that carrier.", "At a charge of +1, it has 1 Te at 2.23 Å, where Te had 1 Te at 2.85 Å, and lies 1.0 Å off the site. At a charge of 0, with one unpaired electron and 79% of the atoms' spin on two Te, it has 3 K at 2.51 Å, where Te had 1 Te at 2.85 Å (of which 1 Te is now 3.82 Å away), and lies 1.6 Å off the site. At a charge of −1, it has 3 K at 2.45 to 2.49 Å, where Te had 1 Te at 2.85 Å (of which 1 Te is now 3.86 Å away), and lies 1.8 Å off the site.", "At a charge of 0 a carrier has a wide orbital, which in so small a cell gains up to 0.06 eV too much by exchange with itself, so it may be bound that much less. With self-interaction taken out, the study in r²SCAN traps a hole 0.57 eV from the valence-band top, at a charge of 0. Methods can differ by half an eV or more on such a carrier, even on one structure.", "The charge 0 is stable by only 0.05 eV, which is within this method's error, so it may not be stable at all.", "The remaining notes are on the crystal's structure and ground state.", "Learned potentials relaxed some other structures of this formula and put them higher, and DFT didn't calculate them, so one may still be lower."]}, "run_times": {"this_property": ["Our DFT code, r²SCAN single point, 2 runs (20 atoms): 26 s (60 k-points) and 32 s (16 k-points) on 4 vCPUs.", "Our DFT code, r²SCAN single point with band energies, 2 runs (20 atoms, 36 k-points): 34 s (bands at 26 k-points) and 93 s (bands at 73 k-points) on 4 vCPUs (Intel Xeon 6975P-C).", "Our DFT code, HSE06 single point with band energies (20 atoms, 20 k-points, bands at 4 k-points): 6.3 min on 32 vCPUs (Intel Xeon).", "Our DFT code, r²SCAN single point with band energies (20 atoms, 32 k-points, bands at 4 k-points): 49 s on 4 vCPUs (Intel Xeon Platinum 8488C).", "Our DFT code, r²SCAN DFPT Γ-point phonons, permittivity and Born charges with their ground state (20 atoms, 36 k-points, 312-point k-mesh for the density and further k-points of its own for the field's response): 23 s on one H100 GPU.", "pydefect, finite-size charge corrections, 40 runs: 2 to 9 s each on 4 vCPUs, summing to 1.9 min.", "Its runs, timed or not, include those on the perfect crystal, and the semilocal search for the defect's structures."]}}